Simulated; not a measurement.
{"formula": "Ni6PtB3", "space_group": "P2_1/m", "property": "orbital make-up of the electronic states", "method": {"name": "r²SCAN, with Löwdin's projections of the states", "program": "our DFT code", "known_error": "In our tests on 61 crystals, our DFT code and VASP agreed within 0.05 eV on a centre and 1 point on a share nine times in ten, but another choice of orbitals often changes a share by 10 to 60% of itself, and typically moves a centre by 0.1 eV, or by 0.3 for an early metal's d and 0.7 for a metal's p."}, "notes": ["Our DFT code projects the states on free atoms' orbitals, made orthogonal by Löwdin's method, and our own script averages over energy, so counts and shares are approximate.", "A shell's centre is the mean energy of the middle 80% of its filled states, over all its element's atoms, and its marks are the means around their 10% and 90% points. Its count includes its share of the bonds, so a formally empty shell has one too.", "Energies are from the Fermi level, and states are counted down to −12 eV, or −17 for B 2p. A shell may have gaps between its marks, so its centre is a mean and needn't be a level. Weight in a distant band can pull a mark far out, and the centre too.", "Densities of states are of both spins, and are converged to about 5%, except beside narrow peaks and in dips. Those at the Fermi level are averaged over about 0.1 eV, so beside a steep edge they take in its tail.", "The rest of the states lies in shells that aren't named, such as most elements' outer s, or in no orbital, as between the atoms. Most metals' empty p shells aren't projected on, so their neighbours' counts and shares take in part of that weight.", "These states are calculated without spin–orbit coupling, which would split Pt 5d."], "values": {"filled_shells": {"Ni 3d": {"electrons_per_atom": 8.8, "centre_eV": -2.3, "lower_mark_eV": -4.7, "upper_mark_eV": -0.8}, "Pt 5d": {"electrons_per_atom": 8.9, "centre_eV": -3.8, "lower_mark_eV": -6.4, "upper_mark_eV": -1.0}, "B 2p": {"electrons_per_atom": 2.7, "centre_eV": -4.83, "lower_mark_eV": -7.2, "upper_mark_eV": -2.2}}, "states_at_the_fermi_level_per_eV_per_atom": 0.49, "mean_states_per_eV_per_atom_in_ranges_from_the_fermi_level": {"−1.5 to 0 eV": 1.35, "−0.3 to 0 eV": 0.46, "0 to 0.3 eV": 0.44, "0 to 1.5 eV": 0.34}, "shares_at_the_fermi_level_percent": {"Ni 3d": 65, "B 2p": 13, "Pt 5d": 9, "the rest": 13}, "states_at_the_fermi_level_per_eV_per_atom_of_its_element": {"Ni 3d": 0.53, "Pt 5d": 0.46, "B 2p": 0.21}}, "structure": {"cell": {"a": 7.831, "b": 3.031, "c": 8.295, "beta": 93.46}, "sites": [["Ni", "2e", 0.0579, 0.25, 0.4074], ["Ni", "2e", 0.1207, 0.25, 0.9514], ["Ni", "2e", 0.3506, 0.25, 0.5424], ["Ni", "2e", 0.6241, 0.25, -0.0004], ["Ni", "2e", 0.7796, 0.25, 0.2652], ["Ni", "2e", 0.8325, 0.25, 0.7887], ["Pt", "2e", 0.4482, 0.25, 0.26], ["B", "2e", 0.007, 0.25, 0.1653], ["B", "2e", 0.3808, 0.25, 0.8339], ["B", "2e", 0.8016, 0.25, 0.5184]], "relaxed_in": "r²SCAN", "starting_structure": "a calculated one from the Alexandria database"}, "ground_state": {"method": "r²SCAN", "program": "our DFT code", "energy_above_hull_meV_per_atom": 77, "magnetic_order": "none"}, "notes_on_the_results": {"notes": ["Within 1.5 eV of the Fermi level the density of states, per eV and atom and averaged over about 0.1 eV, is highest (2.39) at −1.45 eV. It stays above half of that from −2.03 to −0.58 eV, which reaches beyond those 1.5 eV. Within 1.5 eV of the Fermi level it is lowest (0.28) at +0.50 eV."]}, "run_times": {"this_property": ["Our DFT code, r²SCAN single point with density of states (20 atoms, 300 k-points, 1,584-point k-mesh for the density of states): 3.3 min on 16 vCPUs (Intel Xeon)."]}}